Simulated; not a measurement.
{"formula": "K3VCl6", "space_group": "P2_1/c", "property": "refractive index and optical absorption", "method": {"name": "r²SCAN+U+rVV10 by independent particles, moved to HSE06's gap, without excitons, local fields, phonons or spin–orbit coupling", "program": "dft", "known_error": "We have no test on magnets, and in our tests on 54 other crystals with direct gaps over 1.2 eV, it missed the refractive index measured below the gap by 3% on average."}, "notes": ["In a magnet one shift for all transitions is crude, and those within an ion's own shell, which colour many such crystals, are missing.", "The onsets share the error of HSE06's gap. In our tests on 44 magnetic insulators of 3d metals, HSE06 missed the measured gap, mostly an edge of absorption, by 0.7 eV on average, and was usually too wide.", "Coordinates of k are in the reciprocal axes of the conventional cell.", "The remaining notes are on the crystal's structure and ground state.", "In our tests on five chlorides and bromides, the gap in r²SCAN with a U was up to 1.5 eV too narrow.", "r²SCAN+U+rVV10 can choose the wrong magnetic order, or give one to a crystal that really has none."], "caution": "The crystal's structure or ground state is in some doubt; see the notes after the results.", "structure": {"cell": {"a": 7.067, "b": 7.579, "c": 12.497, "beta": 125.11}, "sites": [["K", "2a", 0, 0, 0], ["K", "4e", 0.2811, 0.0793, 0.7514], ["V", "2d", 0.5, 0, 0.5], ["Cl", "4e", 0.1691, 0.0361, 0.2799], ["Cl", "4e", 0.2708, 0.6661, 0.0502], ["Cl", "4e", 0.4013, 0.2303, 0.0592]], "relaxed_in": "r²SCAN+U+rVV10 (U = 1 eV on V)", "starting_structure": "a calculated one from the Alexandria database"}, "values": {"refractive_index_at_long_wavelengths": 1.67, "electronic_permittivity": 2.78, "refractive_index_at_589_nm": 1.7, "birefringence_at_long_wavelengths": 0.005, "birefringence_at_589_nm": 0.006, "abbe_number": 31, "onset_of_direct_absorption_at_1_per_μm_eV": 3.19, "onset_above_band_gap_eV": 0.1, "onset_of_direct_absorption_at_10_per_μm_eV": 4.42, "direct_absorption_at_589_nm_per_μm": 0, "efficiency_of_an_ideal_solar_cell_0.5_μm_thick_by_direct_absorption_percent": 0.7}, "ground_state": {"method": "r²SCAN+U+rVV10", "program": "dft", "energy_above_hull_meV_per_atom": 23, "magnetic_order": "ferromagnetic", "kind_of_order_is_decided_in_this_method": false}, "notes_on_the_results": {"notes": ["Every transition is moved up by 1.47 eV, which makes the least direct gap 3.11 eV, as in HSE06. The band gap in HSE06 is 3.09 eV, and without phonons nothing is absorbed between the two.", "The transition across r²SCAN+U+rVV10's least direct gap, at the zone-boundary point k = (0.5, 0.5, −0.5), is forbidden or nearly so: its Kane energy 2|p|²/m is under 0.01 eV. The first transition at that point whose mean Kane energy is 1 eV or more lies 2.76 eV higher.", "Some polarisation reaches 1 per μm at 3.16 eV, and each has done so by 3.22 eV. But they don't all reach it at once until 4.13 eV.", "Up to 10 eV, the mean ε₂, smoothed by 0.1 eV, has 5 peaks, of which the lowest in energy and the most prominent are 0.83 at 4.7 eV, 2.0 at 6.1 eV, 2.7 at 7.6 eV and 2.3 at 8.5 eV.", "Sunlight (AM1.5G) offers 1.4 mA/cm² above the band gap of 3.09 eV, of which a film 500 nm thick on a mirror, with no reflection at its front, absorbs 0.3. With only the radiative loss of a perfect absorber with that gap, a film's efficiency would be 0.7%.", "The remaining notes are on the crystal's structure and ground state.", "The crystal lies 23 meV per atom above another structure of this formula, one built by analogy with a form of K₃RhCl₆, in space group P2_1/c too but with its atoms arranged differently.", "The magnetic order is undecided, since the lowest states are too close to rank with confidence. The spins lie 7.1 Å or more apart and hardly couple, so they would be paramagnetic at all but the lowest temperatures.", "The gap depends on the order: in r²SCAN+U+rVV10 and on the same k-points, another state, with opposed spins and no net moment, has a gap that is 0.06 eV wider."]}, "run_times": {"this_property": ["HSE06 single point with band energies (20 atoms, 18 k-points, bands at 6 k-points, spin-polarised): 91 s on 16 vCPUs (AMD EPYC).", "r²SCAN+U+rVV10 single point with independent-particle optics (20 atoms, 72 k-points, 36-point k-mesh for the optics, 192 bands, k·p interpolation between the k-points, spin-polarised): 70 s on 16 vCPUs (Intel Xeon).", "r²SCAN+U+rVV10 single point with independent-particle optics (20 atoms, 72 k-points, 1 k-point for the optics, 47 empty bands, spin-polarised): 1.7 min on 16 vCPUs (AMD EPYC).", "Together these used 70 vCPU-minutes."]}}